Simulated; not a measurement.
{"formula": "C28H22N4O2", "space_group": "P-1", "property": "effective masses", "method": {"name": "r²SCAN+rVV10 without spin–orbit coupling or phonons, as the bare bands' conductivity masses, averaged over each edge's carriers at 300 K", "program": "The DFT code and BoltzTraP2 26.3.1"}, "notes": ["A carrier's mass is the harmonic mean over directions.", "The distance to the next band is the least at one k-point, among the states within 0.1 eV of the edge.", "Values are capped at 50 mₑ. A heavier mass is only rough, and the interpolation's noise can make it far too light.", "Coordinates of k are in the reciprocal axes of the conventional cell.", "The remaining notes are on the crystal's structure and ground state.", "In a crystal of molecules, the gap in r²SCAN+rVV10 was typically 35 to 45% narrower than by G₀W₀ in our tests."], "caution": "Some of these results are doubtful; see the notes after them.", "values": {"electron_mass_mₑ": 7.0, "electron_masses_by_direction_mₑ": {"at 21° from [111]": 3.3, "at 29° from [1−1−1]": 8.8, "at 27° from b": "over 50"}, "electron_density_of_states_mass_mₑ": 8.2, "effective_density_of_conduction_states_at_300_K_per_cm3": 5.8e+20, "conduction_bottom_at": "zone-boundary point k = (0.5, 0, −0.5)", "distance_to_the_next_conduction_band_eV": 0.42, "hole_mass_mₑ": 4.6, "hole_masses_by_direction_mₑ": {"along [110]": 1.6, "at 20° from [1−10]": "over 50", "at 2° from the normal to the ab plane": "over 50"}, "hole_density_of_states_mass_mₑ": 10, "effective_density_of_valence_states_at_300_K_per_cm3": 8.2e+20, "valence_top_at": "zone-boundary point k = (0, 0.5, 0)", "distance_to_the_next_valence_band_eV": 0.52}, "structure": {"cell": {"a": 5.413, "b": 7.608, "c": 12.926, "alpha": 93.57, "beta": 94.08, "gamma": 89.73}, "sites": [["C", "2i", -0.0006, 0.2455, 0.041], ["C", "2i", 0.0231, 0.1248, 0.3612], ["C", "2i", 0.0271, 0.1801, 0.2524], ["C", "2i", 0.1759, 0.8783, 0.8138], ["C", "2i", 0.1896, 0.8461, 0.9183], ["C", "2i", 0.2021, 0.3035, 0.1061], ["C", "2i", 0.2176, 0.2714, 0.2111], ["C", "2i", 0.2457, 0.4224, 0.6805], ["C", "2i", 0.2584, 0.3845, 0.7845], ["C", "2i", 0.3586, 0.7716, 0.2373], ["C", "2i", 0.3695, 0.7323, 0.3411], ["C", "2i", 0.4334, 0.3661, 0.6179], ["C", "2i", 0.428, 0.4226, 0.51], ["C", "2i", 0.4566, 0.2883, 0.8257], ["H", "2i", 0.0111, 0.7297, 0.0409], ["H", "2i", 0.0907, 0.4973, 0.6484], ["H", "2i", 0.1137, 0.4326, 0.8327], ["H", "2i", 0.1603, 0.1479, 0.5121], ["H", "2i", 0.2042, 0.8479, 0.206], ["H", "2i", 0.2227, 0.7758, 0.3895], ["H", "2i", 0.3203, 0.9509, 0.7815], ["H", "2i", 0.3474, 0.8939, 0.9683], ["H", "2i", 0.3508, 0.3753, 0.0758], ["H", "2i", 0.3768, 0.3178, 0.2601], ["H", "2i", 0.4664, 0.2593, 0.907], ["O", "2i", 0.1111, -0.0016, 0.6201], ["N", "2i", 0.1651, 0.2058, 0.4422], ["N", "2i", 0.3002, 0.3501, 0.4302]], "relaxed_in": "r²SCAN+rVV10", "starting_structure": "a measured one from the Crystallography Open Database"}, "ground_state": {"method": "r²SCAN+rVV10", "program": "dft", "energy_above_hull_meV_per_atom": 229, "magnetic_order": "none"}, "notes_on_the_results": {"notes": ["Electrons, whose edge lies at the zone-boundary point k = (0.5, 0, −0.5): 3.31 mₑ at 21° from [111], 8.77 at 29° from [1−1−1] and 77 at 27° from b, with a harmonic mean of 6.98. Their density-of-states mass, with all bands and valleys, is 8.15 mₑ. At the edge's own wavevector, the next band lies 0.58 eV higher. Among the states within 0.1 eV of the edge, that vertical distance falls to about 0.42 eV.", "Holes, whose edge lies at the zone-boundary point k = (0, 0.5, 0): 1.56 mₑ along [110], 160 at 20° from [1−10] and 230 at 2° from the normal to the ab plane, with a harmonic mean of 4.59. Their density-of-states mass, with all bands and valleys, is 10.3 mₑ. At the edge's own wavevector, the next band lies 0.62 eV lower. Among the states within 0.1 eV of the edge, that vertical distance falls to about 0.52 eV.", "HSE06 puts the conduction bottom at zone-boundary point k = (0.5, 0.5, 0), so the electrons' masses may differ from these."], "on_the_method": {"known_error": "We have no test on crystals of molecules or on bands as narrow as its electrons' and holes', whose masses depend strongly on the functional, and whose real carriers often hop as small polarons."}}, "run_times": {"this_property": ["r²SCAN+rVV10 single point with band energies, 5 runs (56 atoms, 20 k-points): from 10 s (bands at 2 k-points) to 48 s (bands at 320 k-points) on 16 vCPUs (AMD EPYC), summing to 2.4 min.", "BoltzTraP2, band interpolation and Boltzmann transport (56 atoms, 3 bands, 315 irreducible k-points): 3 s on 4 vCPUs (Intel Xeon).", "Together these used 39 vCPU-minutes."]}}